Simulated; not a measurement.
{"formula": "LiAgMgBr4", "space_group": "Imma", "property": "orbital make-up of the electronic states", "method": {"name": "r²SCAN+rVV10, with Löwdin's projections of the states", "program": "our DFT code", "known_error": "In our tests on 61 crystals, our DFT code and VASP agreed within 0.05 eV on a centre and 1 point on a share nine times in ten, but another choice of orbitals often changes a share by 10 to 60% of itself, and typically moves a centre by 0.1 eV, or by 0.3 for an early metal's d and 0.7 for a metal's p."}, "notes": ["Our DFT code projects the states on free atoms' orbitals, made orthogonal by Löwdin's method, and our own script averages over energy, so counts and shares are approximate.", "A shell's centre is the mean energy of the middle 80% of its filled states, over all its element's atoms, and its marks are the means around their 10% and 90% points. Its count includes its share of the bonds, so a formally empty shell has one too.", "Energies are from the valence-band top, and states are counted down to −12 eV, or −17 for Br 4p. A shell may have gaps between its marks, so its centre is a mean and needn't be a level. Weight in a distant band can pull a mark far out, and the centre too.", "The shares of the highest filled and the lowest empty state are means over any states that are degenerate with them. Those within 0.3 eV can differ, since a flatter band nearby can outweigh that state.", "These states are calculated without spin–orbit coupling, which would split Br 4p.", "The remaining notes are on the crystal's structure and ground state.", "r²SCAN+rVV10 puts Cu's and Ag's filled d levels too high, so such a compound's gap is typically 1 to 2 eV too narrow, and can close."], "caution": "Some of these results are doubtful; see the notes after them.", "values": {"filled_shells": {"Ag 4d": {"electrons_per_atom": 9.9, "centre_eV": -1.81, "lower_mark_eV": -3.2, "upper_mark_eV": -0.4}, "Br 4p": {"electrons_per_atom": 5.7, "centre_eV": -2.17, "lower_mark_eV": -3.7, "upper_mark_eV": -0.6}}, "shares_within_0.3_eV_of_the_valence_band_top_percent": {"Br 4p": 62, "Ag 4d": 37, "the rest": 2}, "shares_within_0.3_eV_of_the_conduction_band_bottom_percent": {"Br 4p": 6, "the rest": 94}, "shares_of_the_highest_filled_state_percent": {"Br 4p": 65, "Ag 4d": 34, "the rest": 1}, "shares_of_the_lowest_empty_state_percent": {"Br 4p": 3, "the rest": 97}}, "structure": {"cell": {"a": 7.841, "b": 8.046, "c": 11.356}, "sites": [["Li", "4c", 0.25, 0.25, 0.25], ["Ag", "4e", 0, 0.25, 0.6462], ["Mg", "4a", 0, 0, 0], ["Br", "8h", 0, 0.0252, 0.2312], ["Br", "8i", 0.2324, 0.25, 0.0036]], "relaxed_in": "r²SCAN+rVV10", "starting_structure": "a calculated one from the Alexandria database"}, "ground_state": {"method": "r²SCAN+rVV10", "program": "our DFT code", "energy_above_hull_meV_per_atom": 29, "magnetic_order": "none"}, "notes_on_the_results": {"notes": ["The rest of the states lies in shells that aren't named, such as most elements' outer s, or in no orbital, as between the atoms. At the conduction-band bottom it is so large that the named shells are a poor description. Most metals' empty p shells aren't projected on, so their neighbours' counts and shares take in part of that weight."]}, "run_times": {"this_property": ["Our DFT code, r²SCAN+rVV10 single point with density of states (14 atoms, 4×4×4 k-mesh, 9×9×9 k-mesh for the density of states): 33 s on 16 vCPUs (Intel Xeon)."]}}